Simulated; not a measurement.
{"formula": "RhP3O9", "space_group": "Cc", "property": "electric field gradients and quadrupole couplings", "method": {"name": "r²SCAN", "program": "dft", "known_error": "In our tests on 74 crystals, 83 quadrupole couplings of various elements lay typically 10% from the measured ones, and within 25% four times in five, though small ones can be far off."}, "notes": ["The gradients are for atoms at rest. Vzz is the tensor's principal value of largest size. A coupling is the size of eQVzz/h, for the isotope's tabulated quadrupole moment Q (Stone, IAEA, INDC(NDS)-0833, 2021). A site's number counts its element's sites in the structure's order.", "The remaining notes are on the crystal's structure and ground state.", "A real form can lie above another if it is made at high pressure or temperature. DFT can also misrank two forms, as r²SCAN puts rutile above anatase, and hcp Co above bcc.", "In our tests on compounds of Rh, Ir, Pd, Pt or Au with oxygen or a halogen, the gap in r²SCAN was typically 30 to 50% narrower than HSE06's, which may itself be too wide."], "caution": "Some of these results are doubtful; see the notes after them.", "structure": {"cell": {"a": 13.063, "b": 19.136, "c": 9.342, "beta": 127.12}, "sites": [["Rh", "4a", 0, 0.08, 0], ["Rh", "4a", 0.0024, 0.4115, 0.0044], ["Rh", "4a", 0.479, 0.2559, 0.9684], ["P", "4a", 0.1233, 0.1961, 0.3012], ["P", "4a", 0.1265, 0.1358, 0.807], ["P", "4a", 0.1443, 0.4746, 0.8383], ["P", "4a", 0.2239, 0.3541, 0.7118], ["P", "4a", 0.2501, 0.314, 0.2545], ["P", "4a", 0.266, 0.0184, 0.7743], ["P", "4a", 0.3484, 0.1379, 0.6565], ["P", "4a", 0.3523, 0.1966, 0.1569], ["P", "4a", 0.3681, 0.4679, 0.685], ["O", "4a", 0.0058, 0.2081, 0.2904], ["O", "4a", 0.0179, 0.1126, 0.8086], ["O", "4a", 0.041, 0.4691, 0.8609], ["O", "4a", 0.0919, 0.1669, 0.6368], ["O", "4a", 0.0973, 0.1672, 0.1333], ["O", "4a", 0.1284, 0.309, 0.5572], ["O", "4a", 0.135, 0.4658, 0.2282], ["O", "4a", 0.1352, 0.3365, 0.0726], ["O", "4a", 0.1504, 0.4031, 0.7589], ["O", "4a", 0.1599, 0.0202, 0.1137], ["O", "4a", 0.2097, 0.2637, 0.3504], ["O", "4a", 0.2162, 0.1448, 0.4625], ["O", "4a", 0.2197, 0.0726, 0.8532], ["O", "4a", 0.2174, 0.189, 0.9661], ["O", "4a", 0.2724, 0.4042, 0.6271], ["O", "4a", 0.2815, 0.477, 0.029], ["O", "4a", 0.3331, 0.0622, 0.7078], ["O", "4a", 0.3354, 0.2681, 0.2246], ["O", "4a", 0.3329, 0.3228, 0.8856], ["O", "4a", 0.3351, 0.3673, 0.392], ["O", "4a", 0.3517, 0.1883, 0.7812], ["O", "4a", 0.3683, 0.019, 0.4429], ["O", "4a", 0.3666, 0.1384, 0.274], ["O", "4a", 0.3999, 0.4943, 0.8583], ["O", "4a", 0.4592, 0.1414, 0.6487], ["O", "4a", 0.4594, 0.2076, 0.1436], ["O", "4a", 0.4822, 0.4492, 0.6916]], "relaxed_in": "r²SCAN", "starting_structure": "a calculated one from the Materials Project"}, "values": {"sites": {"Rh1": {"Vzz_1e21_V_per_m2": -2.63, "asymmetry": 0.92}, "Rh2": {"Vzz_1e21_V_per_m2": 2.08, "asymmetry": 0.4}, "Rh3": {"Vzz_1e21_V_per_m2": 2.03, "asymmetry": 0.73}, "P1": {"Vzz_1e21_V_per_m2": -6.43, "asymmetry": 0.62}, "P2": {"Vzz_1e21_V_per_m2": -6.72, "asymmetry": 0.58}, "P3": {"Vzz_1e21_V_per_m2": -6.36, "asymmetry": 0.5}, "P4": {"Vzz_1e21_V_per_m2": -6.53, "asymmetry": 0.9}, "P5": {"Vzz_1e21_V_per_m2": -6.6, "asymmetry": 0.86}, "P6": {"Vzz_1e21_V_per_m2": -6.51, "asymmetry": 0.91}, "P7": {"Vzz_1e21_V_per_m2": -5.96, "asymmetry": 0.51}, "P8": {"Vzz_1e21_V_per_m2": -6.38, "asymmetry": 0.53}, "P9": {"Vzz_1e21_V_per_m2": -6.38, "asymmetry": 0.65}, "O1": {"Vzz_1e21_V_per_m2": 11.1, "asymmetry": 0.47, "Vzz_axis": "at 17° to its shortest bond (to P)", "isotope": "17O", "quadrupole_coupling_size_MHz": 6.87, "highest_NQR_line_MHz": 1.98}, "O2": {"Vzz_1e21_V_per_m2": 11.3, "asymmetry": 0.36, "Vzz_axis": "at 17° to its shortest bond (to P)", "isotope": "17O", "quadrupole_coupling_size_MHz": 7.0, "highest_NQR_line_MHz": 2.05}, "O3": {"Vzz_1e21_V_per_m2": 11.4, "asymmetry": 0.3, "Vzz_axis": "at 18° to its shortest bond (to P)", "isotope": "17O", "quadrupole_coupling_size_MHz": 7.04, "highest_NQR_line_MHz": 2.07}, "O4": {"Vzz_1e21_V_per_m2": 11.3, "asymmetry": 0.5, "Vzz_axis": "at 16° to its shortest bond (to P)", "isotope": "17O", "quadrupole_coupling_size_MHz": 6.97, "highest_NQR_line_MHz": 2.0}, "O5": {"Vzz_1e21_V_per_m2": 10.4, "asymmetry": 0.63, "Vzz_axis": "at 22° to its shortest bond (to P)", "isotope": "17O", "quadrupole_coupling_size_MHz": 6.45, "highest_NQR_line_MHz": 1.82}, "O6": {"Vzz_1e21_V_per_m2": 12.0, "asymmetry": 0.27, "Vzz_axis": "at 15° to its shortest bond (to P)", "isotope": "17O", "quadrupole_coupling_size_MHz": 7.41, "highest_NQR_line_MHz": 2.19}, "O7": {"Vzz_1e21_V_per_m2": 11.8, "asymmetry": 0.27, "Vzz_axis": "at 16° to its shortest bond (to P)", "isotope": "17O", "quadrupole_coupling_size_MHz": 7.33, "highest_NQR_line_MHz": 2.17}, "O8": {"Vzz_1e21_V_per_m2": 10.6, "asymmetry": 0.5, "Vzz_axis": "at 18° to its shortest bond (to P)", "isotope": "17O", "quadrupole_coupling_size_MHz": 6.56, "highest_NQR_line_MHz": 1.88}, "O9": {"Vzz_1e21_V_per_m2": 15.1, "asymmetry": 0.19, "Vzz_axis": "at 15° to its shortest bond (to P)", "isotope": "17O", "quadrupole_coupling_size_MHz": 9.37, "highest_NQR_line_MHz": 2.79}, "O10": {"Vzz_1e21_V_per_m2": 12.0, "asymmetry": 0.18, "Vzz_axis": "towards a neighbouring P", "isotope": "17O", "quadrupole_coupling_size_MHz": 7.43, "highest_NQR_line_MHz": 2.22}, "O11": {"Vzz_1e21_V_per_m2": 14.7, "asymmetry": 0.27, "Vzz_axis": "at 22° to its shortest bond (to P)", "isotope": "17O", "quadrupole_coupling_size_MHz": 9.1, "highest_NQR_line_MHz": 2.69}, "O12": {"Vzz_1e21_V_per_m2": 14.9, "asymmetry": 0.28, "Vzz_axis": "at 17° to its shortest bond (to P)", "isotope": "17O", "quadrupole_coupling_size_MHz": 9.21, "highest_NQR_line_MHz": 2.72}, "O13": {"Vzz_1e21_V_per_m2": 14.8, "asymmetry": 0.22, "Vzz_axis": "at 20° to its shortest bond (to P)", "isotope": "17O", "quadrupole_coupling_size_MHz": 9.16, "highest_NQR_line_MHz": 2.72}, "O14": {"Vzz_1e21_V_per_m2": 15.1, "asymmetry": 0.32, "Vzz_axis": "at 18° to its shortest bond (to P)", "isotope": "17O", "quadrupole_coupling_size_MHz": 9.32, "highest_NQR_line_MHz": 2.74}, "O15": {"Vzz_1e21_V_per_m2": 14.7, "asymmetry": 0.24, "Vzz_axis": "at 22° to its shortest bond (to P)", "isotope": "17O", "quadrupole_coupling_size_MHz": 9.07, "highest_NQR_line_MHz": 2.69}, "O16": {"Vzz_1e21_V_per_m2": 14.6, "asymmetry": 0.37, "Vzz_axis": "at 20° to its shortest bond (to P)", "isotope": "17O", "quadrupole_coupling_size_MHz": 9.05, "highest_NQR_line_MHz": 2.64}, "O17": {"Vzz_1e21_V_per_m2": 15.1, "asymmetry": 0.28, "Vzz_axis": "at 20° to its shortest bond (to P)", "isotope": "17O", "quadrupole_coupling_size_MHz": 9.35, "highest_NQR_line_MHz": 2.76}, "O18": {"Vzz_1e21_V_per_m2": 14.7, "asymmetry": 0.22, "Vzz_axis": "at 16° to its shortest bond (to P)", "isotope": "17O", "quadrupole_coupling_size_MHz": 9.08, "highest_NQR_line_MHz": 2.7}, "O19": {"Vzz_1e21_V_per_m2": 11.2, "asymmetry": 0.39, "Vzz_axis": "at 17° to its shortest bond (to P)", "isotope": "17O", "quadrupole_coupling_size_MHz": 6.94, "highest_NQR_line_MHz": 2.03}, "O20": {"Vzz_1e21_V_per_m2": 12.4, "asymmetry": 0.34, "Vzz_axis": "at 18° to its shortest bond (to P)", "isotope": "17O", "quadrupole_coupling_size_MHz": 7.68, "highest_NQR_line_MHz": 2.25}, "O21": {"Vzz_1e21_V_per_m2": 11.3, "asymmetry": 0.4, "Vzz_axis": "at 18° to its shortest bond (to P)", "isotope": "17O", "quadrupole_coupling_size_MHz": 6.97, "highest_NQR_line_MHz": 2.03}, "O22": {"Vzz_1e21_V_per_m2": 11.3, "asymmetry": 0.44, "Vzz_axis": "at 18° to its shortest bond (to P)", "isotope": "17O", "quadrupole_coupling_size_MHz": 6.98, "highest_NQR_line_MHz": 2.02}, "O23": {"Vzz_1e21_V_per_m2": 11.6, "asymmetry": 0.3, "Vzz_axis": "at 16° to its shortest bond (to P)", "isotope": "17O", "quadrupole_coupling_size_MHz": 7.18, "highest_NQR_line_MHz": 2.12}, "O24": {"Vzz_1e21_V_per_m2": 10.6, "asymmetry": 0.6, "Vzz_axis": "at 19° to its shortest bond (to P)", "isotope": "17O", "quadrupole_coupling_size_MHz": 6.54, "highest_NQR_line_MHz": 1.85}, "O25": {"Vzz_1e21_V_per_m2": 11.0, "asymmetry": 0.38, "Vzz_axis": "at 18° to its shortest bond (to P)", "isotope": "17O", "quadrupole_coupling_size_MHz": 6.82, "highest_NQR_line_MHz": 1.99}, "O26": {"Vzz_1e21_V_per_m2": 11.2, "asymmetry": 0.39, "Vzz_axis": "at 19° to its shortest bond (to P)", "isotope": "17O", "quadrupole_coupling_size_MHz": 6.93, "highest_NQR_line_MHz": 2.02}, "O27": {"Vzz_1e21_V_per_m2": 11.1, "asymmetry": 0.42, "Vzz_axis": "at 18° to its shortest bond (to P)", "isotope": "17O", "quadrupole_coupling_size_MHz": 6.88, "highest_NQR_line_MHz": 2.0}}}, "ground_state": {"method": "r²SCAN", "program": "dft", "energy_above_hull_meV_per_atom": 8, "magnetic_order": "none"}, "notes_on_the_results": {"notes": ["By Löwdin's projections, O14's p orbital along the axis of Vzz holds 1.47 electrons, and the two across it 1.82 each on average; O17's p orbital along the axis of Vzz holds 1.47 electrons, and the two across it 1.82 each on average; O9's p orbital along the axis of Vzz holds 1.48 electrons, and the two across it 1.82 each on average. These counts move charge from anions to cations, so they compare only between sites with like neighbours, and to about 0.03 electron. In our tests such counts followed large changes of a gradient, but not always those of about 10%.", "Where the asymmetry is near 1, Vzz's sign and axis say little.", "The remaining notes are on the crystal's structure and ground state.", "The crystal lies 8 meV per atom above another structure of this formula, one built by analogy with a form of IrP₃O₉, in space group P-1."]}, "run_times": {"this_property": ["r²SCAN single point with electric field gradients (78 atoms, 45 k-points): 97 s on 16 vCPUs (AMD EPYC).", "r²SCAN single point (78 atoms, 45 k-points): 1.7 min on 16 vCPUs (AMD EPYC).", "Together these used 53 vCPU-minutes."]}}